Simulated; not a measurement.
{"formula": "LaIrPdGa2", "space_group": "P4/nmm", "property": "Mössbauer parameters", "of": {"nucleus": "193Ir"}, "method": {"name": "r²SCAN", "program": "dft", "known_error": "These runs use's own PAW data, which differ from the ground state's."}, "notes": ["Spin–orbit coupling is left out, which can move the gradients at and beside Ir. In our tests it moved some heavy elements' by next to nothing, and Bi's in Bi₂Se₃ by over half."], "structure": {"origin_choice": 2, "cell": {"a": 4.375, "c": 10.075}, "sites": [["La", "2c", 0.25, 0.25, 0.2542], ["Ir", "2c", 0.25, 0.25, 0.6298], ["Pd", "2a", 0.75, 0.25, 0], ["Ga", "2b", 0.75, 0.25, 0.5], ["Ga", "2c", 0.25, 0.25, 0.8743]], "relaxed_in": "r²SCAN", "starting_structure": "a guess, made by putting other elements into another crystal's structure, and relaxing or resizing it with learned potentials"}, "values": {"sites": {"Ir": {"isomer_shift_mm_per_s": 0.91, "quadrupole_splitting_mm_per_s": -1.24, "Vzz_1e21_V_per_m2": -8.02, "asymmetry": 0, "Vzz_axis": "along c (towards a neighbouring Ga)"}}}, "ground_state": {"method": "r²SCAN", "program": "dft", "energy_above_hull_meV_per_atom": 6, "magnetic_order": "none"}, "notes_on_the_results": {"notes": ["The parameters are for atoms at rest. Velocities are for the γ ray of 73 keV. The splitting has the sign of eQVzz, for the ground level's tabulated quadrupole moment Q of +751 mb (Stone, IAEA, INDC(NDS)-0833, 2021).", "By Löwdin's projections in the DFT code, Ir's d orbitals hold 8.14 electrons, and dxy + dx²−y² − (dxz + dyz)/2 − dz² is 0.00, with z along the axis of Vzz. These counts move charge from anions to cations, so they compare only between sites with like neighbours, and to about 0.03 electron. A positive imbalance makes Vzz more positive, but uneven p orbitals, which aren't counted, often outweigh it.", "The isomer shift is against Ir metal, from the density at the nucleus by a straight line that is fitted to the measured shifts of 7 sites. So few sites make the known error itself unsure, and five of them are complex ions, which we calculated in salts of our own choice."]}, "run_times": {"this_property": ["r²SCAN single point with electric field gradients (10 atoms, 2,028 k-points): 69 s on 4 vCPUs (Intel Xeon).", "r²SCAN single point with electric field gradients on a coarser k-mesh as a check (10 atoms, 968 k-points): 48 s on 4 vCPUs (Intel Xeon).", "r²SCAN single point (10 atoms, 486 k-points): 33 s on 4 vCPUs (AMD EPYC).", "Together these used 10 vCPU-minutes."]}}